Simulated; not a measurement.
{"material": "amorphous In₈₄Si₁₆ oxide", "family": "amorphous oxide semiconductors", "design": {"base": "In", "second": "Si", "second_percent": 16, "third": null, "third_percent": 0, "fourth": null, "fourth_percent": 0}, "nominal_atomic_percent": {"In": 32.56, "O": 61.24, "Si": 6.2}, "method": "One cell of this glass, which learned potentials quenched from the melt and DFT then relaxed. One cell's values scatter about the glass's. Springs kept the hot anions from pairing. So fast a quench leaves more disorder than a real glass has, and the composition may really crystallise or unmix. VASP then calculated the cells in r²SCAN+rVV10 at one k-point, without spin. A cell counts as relaxed if no force is over 0.15 eV/Å. A learned potential proposes how the ions follow a strain or a field, and directions in which it slides are pinned. That can leave one cell's modulus a fifth too high. The moduli are Voigt's averages, an upper bound. Neighbours are counted within 1.32 times the cation's usual distance to its three nearest anions, and their means are over the cations. The mean bond length averages each kind of bond's median. The formation energy is from the elements' crystals and molecules, whose runs had their own cutoff and k-meshes, with no correction. The electrons' responses are plain r²SCAN's. ε∞ is from our DFT code, by perturbation theory on a 3×3×3 mesh, with the cells as VASP had relaxed them. The ions' part of κ is VASP's, with Born charges from a finite field at one k-point. The spectrum is VASP's, of independent electrons on a 3×3×3 mesh, with the empty bands raised by HSE06's shift. Tauc's line is fitted where α is 30,000 to 200,000 per cm, and no gap is given where it ends well below the cells' lowest transitions. The index is at 633 nm, from our DFT code's ε∞, with that spectrum's dispersion.", "check_against_measurements": {"summary": "Against measurements on dense films and bulk glasses of oxides and oxynitrides, this method's mean error, and its root-mean-square error in a change, were: density 1% low and 5% (45 cases); Young's modulus 18% low and 21% (29 cases); index 1% high and 3% (34 cases); dielectric constant κ 3% low and 37% (76 cases); Tauc gap 13% low and 23% (31 cases, and 1 with no value). Over amorphous materials of all sorts, they were 1% high and 2% for 50 bond lengths, and 1% high and 13% for 53 coordination numbers. No formation energy or thermal conductivity was compared. Those cases had ε∞ from VASP's finite field at one k-point, so the index and κ with our DFT code's ε∞ haven't been compared with measurements.", "properties": {"density": {"bar": "met", "least_change_taken_as_resolved": "12%"}, "Young's modulus": {"bar": "missed, with an error in a change of 21% (23% among films), against a bar of 11% and 64% for predicting no change", "least_change_taken_as_resolved": "26%"}, "refractive index": {"bar": "missed, with an error in a change of 4.1% among films, against a bar of 3.5% and 19% for predicting no change", "least_change_taken_as_resolved": "7%"}, "dielectric constant κ": {"bar": "missed, with an error in a change of 37% (45% among films), against a bar of 15% and 90% for predicting no change", "least_change_taken_as_resolved": "57%"}, "mean bond length": {"bar": "missed, with an error in a change of 2.7% among films, against a bar of 2% and 22% for predicting no change", "least_change_taken_as_resolved": "4%"}, "mean coordination number": {"bar": "missed, with an error in a change of 13% (15% among films), against a bar of 10% and 69% for predicting no change", "least_change_taken_as_resolved": "17%"}}}, "atoms_in_the_cell": {"In": 32, "O": 60, "Si": 6}, "density_g_per_cm3": 6.167, "youngs_modulus_gpa": 99.557, "mean_coordination": 5.184, "mean_bond_length_angstrom": 2.081, "formation_energy_ev_per_atom": -1.979, "static_dielectric_constant": 17.721, "refractive_index": 2.071, "bulk_modulus_gpa": 100.319, "shear_modulus_gpa": 37.299, "electronic_dielectric_constant": 4.069, "hse06_gap_between_levels_at_gamma_ev": 2.28, "failures": [], "structure_from_the_learned_potential": {"cubic_cell_side_angstrom": 10.904, "positions_angstrom": {"In": [[2.92, 5.482, 1.606], [4.588, 5.385, 5.948], [6.347, 0.861, 0.437], [8.362, 3.81, 0.179], [8.102, 8.688, 1.125], [6.884, 5.533, 3.179], [0.642, 10.381, 6.355], [2.535, 7.905, 4.273], [8.889, 5.204, 5.49], [8.682, 6.194, 8.75], [0.101, 2.901, 6.14], [5.807, 8.189, 5.888], [8.693, 2.059, 8.149], [3.524, 6.549, 8.78], [5.806, 3.629, 8.861], [9.349, 9.531, 8.947], [3.577, 0.149, 4.795], [0.622, 7.788, 10.72], [10.812, 9.163, 3.224], [0.716, 2.824, 2.306], [5.048, 8.756, 2.41], [5.853, 5.999, 0.284], [8.722, 2.452, 3.255], [0.911, 4.472, 9.743], [3.184, 2.751, 7.097], [3.852, 9.559, 10.192], [10.434, 5.942, 2.262], [1.971, 10.783, 1.682], [0.44, 6.954, 7.054], [6.091, 0.322, 7.874], [6.218, 2.14, 5.206], [0.818, 1.089, 8.958]], "O": [[5.881, 9.177, 7.772], [9.935, 10.046, 5.046], [0.694, 9.264, 1.239], [2.327, 0.792, 6.388], [6.513, 7.273, 1.82], [5.289, 0.029, 9.75], [10.318, 7.628, 9.001], [2.415, 0.704, 10.408], [7.318, 9.234, 5.028], [6.797, 6.816, 7.764], [5.163, 0.541, 6.07], [1.864, 10.097, 3.771], [8.841, 9.717, 2.877], [4.608, 3.34, 5.691], [1.388, 8.451, 6.036], [1.595, 5.824, 8.333], [7.091, 5.095, 9.746], [1.073, 5.835, 0.564], [9.976, 1.728, 10.059], [10.454, 1.217, 7.154], [3.577, 7.229, 2.486], [0.243, 5.234, 5.49], [4.292, 4.693, 7.937], [2.501, 1.77, 2.594], [9.735, 4.587, 9.681], [6.802, 4.452, 1.45], [2.788, 5.88, 4.92], [8.348, 1.571, 1.326], [2.473, 8.174, 9.728], [7.718, 8.297, 9.709], [9.178, 10.293, 0.046], [3.809, 9.995, 1.294], [2.076, 3.196, 0.18], [4.421, 2.031, 0.858], [1.983, 3.4, 5.371], [6.494, 9.986, 1.437], [1.358, 2.966, 8.222], [7.124, 2.375, 10.034], [0.021, 0.988, 1.498], [5.209, 7.715, 9.851], [4.889, 1.481, 3.463], [9.811, 3.868, 1.769], [4.015, 2.405, 9.17], [7.456, 3.695, 4.358], [6.115, 6.303, 4.904], [10.572, 2.448, 4.108], [7.886, 0.868, 4.408], [1.342, 4.694, 3.059], [4.141, 7.246, 6.842], [4.396, 9.072, 4.425], [3.969, 5.41, 10.683], [8.13, 0.053, 8.156], [9.211, 3.693, 6.9], [9.585, 7.277, 0.885], [9.305, 6.686, 6.824], [8.847, 6.033, 3.626], [0.437, 10.042, 8.498], [4.07, 4.01, 2.627], [6.703, 2.367, 7.389], [0.655, 7.3, 3.437]], "Si": [[1.606, 4.828, 4.69], [4.012, 2.429, 2.482], [8.401, 10.2, 4.417], [9.627, 0.861, 0.525], [6.407, 8.014, 8.76], [3.235, 2.145, 10.562]]}}, "structure_relaxed_by_dft": {"cubic_cell_side_angstrom": 10.895, "positions_angstrom": {"In": [[2.911, 5.473, 1.598], [4.605, 5.378, 5.935], [6.341, 0.851, 0.445], [8.365, 3.792, 0.182], [8.092, 8.66, 1.121], [6.858, 5.514, 3.162], [0.646, 10.409, 6.346], [2.554, 7.896, 4.291], [8.798, 5.251, 5.494], [8.682, 6.159, 8.72], [0.055, 2.972, 6.167], [5.812, 8.198, 5.876], [8.665, 2.083, 8.164], [3.514, 6.54, 8.748], [5.794, 3.628, 8.851], [9.326, 9.513, 8.924], [3.59, 0.144, 4.772], [0.613, 7.781, 10.706], [10.813, 9.143, 3.213], [0.719, 2.806, 2.344], [5.035, 8.736, 2.366], [5.836, 5.975, 0.274], [8.71, 2.466, 3.253], [0.919, 4.475, 9.739], [3.172, 2.744, 7.074], [3.831, 9.561, 10.132], [10.431, 5.925, 2.262], [1.982, 10.773, 1.667], [0.435, 6.97, 7.039], [6.075, 0.318, 7.867], [6.215, 2.131, 5.198], [0.801, 1.104, 8.955]], "O": [[5.869, 9.16, 7.779], [9.974, 10.1, 5.002], [0.703, 9.253, 1.235], [2.354, 0.782, 6.392], [6.503, 7.245, 1.812], [5.274, 0.039, 9.746], [10.305, 7.617, 8.988], [2.408, 0.706, 10.396], [7.391, 9.251, 5.17], [6.78, 6.781, 7.76], [5.173, 0.512, 6.045], [1.897, 10.084, 3.756], [8.807, 9.645, 2.901], [4.595, 3.33, 5.658], [1.378, 8.469, 6.019], [1.586, 5.815, 8.305], [7.093, 5.082, 9.741], [1.074, 5.829, 0.557], [9.971, 1.729, 10.08], [10.416, 1.258, 7.152], [3.595, 7.198, 2.501], [0.225, 5.243, 5.485], [4.29, 4.694, 7.917], [2.517, 1.767, 2.604], [9.736, 4.57, 9.676], [6.791, 4.418, 1.442], [2.793, 5.872, 4.926], [8.329, 1.552, 1.334], [2.463, 8.157, 9.704], [7.707, 8.269, 9.707], [9.177, 10.266, 0.047], [3.805, 9.967, 1.253], [2.072, 3.193, 0.191], [4.419, 2.037, 0.85], [1.959, 3.401, 5.379], [6.494, 9.968, 1.435], [1.356, 2.977, 8.222], [7.119, 2.368, 10.02], [0.012, 0.968, 1.538], [5.193, 7.686, 9.844], [4.92, 1.481, 3.438], [9.811, 3.849, 1.768], [4.007, 2.408, 9.151], [7.437, 3.694, 4.361], [6.199, 6.274, 4.947], [10.546, 2.467, 4.138], [7.871, 0.868, 4.381], [1.348, 4.687, 3.057], [4.135, 7.256, 6.801], [4.433, 9.063, 4.394], [3.954, 5.376, 10.656], [8.113, 0.069, 8.184], [9.156, 3.772, 6.953], [9.586, 7.263, 0.887], [9.281, 6.74, 6.801], [8.832, 6.0, 3.596], [0.423, 10.045, 8.477], [4.084, 4.022, 2.623], [6.683, 2.368, 7.373], [0.672, 7.282, 3.435]], "Si": [[1.597, 4.834, 4.692], [4.027, 2.437, 2.475], [8.411, 10.2, 4.427], [9.617, 0.844, 0.544], [6.395, 7.986, 8.756], [3.232, 2.149, 10.547]]}}, "run_times": ["r²SCAN response to a field in our DFT code, 4 runs (98 atoms): 25 to 30 s each on one H100."]}